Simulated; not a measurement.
{"formula": "CdZnSe2", "space_group": "R3m", "property": "point defect", "of": {"defect": "interstitial Cd"}, "method": {"name": "HSE06 supercell at one k-point, with the atoms held where r²SCAN+rVV10 left them after a search in PBEsol, and corrected for its size", "program": "VASP 6.6.1, with our DFT code for the band gap and the permittivities, and pydefect 0.10.1 for the correction"}, "notes": ["Charges from +2 to 0 were calculated, in a supercell of 48 atoms whose images lie 11.0 Å apart. There, at one mean-value k-point, away from Γ, VASP relaxed seven defect structures with PBEsol, and then, with r²SCAN+rVV10, the best at each charge that the defect held. A relaxation stops, often at its first step in the second functional, once it is predicted to gain under 4 meV more in the first or 8 meV in the second, and that gain is counted. One that runs out of steps may have up to 50 meV left. The size correction (after Kumagai and Oba) uses a static permittivity of 9.6 to 10.0 by axis.", "Only its likeliest places were calculated, so a lower one may have been missed. Only the nearest neighbours are listed, so longer bonds may be left out.", "A shallow level's depth isn't the hybrid's own, since the model takes its mass and permittivity from the study in r²SCAN.", "The remaining notes are on the crystal's structure and ground state.", "The gap in r²SCAN+rVV10 is typically 20 to 30% too narrow, by our tests."], "caution": "Some of these results are doubtful; see the notes after them.", "values": {"host_band_gap_eV": 1.73, "stable_charges": [2, 1, 0], "further_charges_may_be_stable": true, "transition_levels": [{"charges": "+2/+1", "above_valence_band_eV": 1.66, "below_conduction_band_eV": 0.07, "kind": "shallow donor"}, {"charges": "+1/0", "above_valence_band_eV": 1.71, "below_conduction_band_eV": 0.02, "kind": "shallow donor"}]}, "structure": {"cell": {"a": 4.135, "c": 20.51}, "sites": [["Cd", "3a", 0, 0, 0], ["Zn", "3a", 0, 0, 0.4974], ["Se", "3a", 0, 0, 0.1282], ["Se", "3a", 0, 0, 0.6161]], "relaxed_in": "r²SCAN+rVV10", "starting_structure": "a calculated one from the Materials Project"}, "ground_state": {"method": "r²SCAN+rVV10", "program": "our DFT code", "energy_above_hull_meV_per_atom": 27, "magnetic_order": "none"}, "notes_on_the_results": {"notes": ["VASP then ran HSE06 on three of the defect's structures and on the perfect cell, with the atoms held. Those are the states that were stable in r²SCAN or might become so, and the hybrid hasn't tested any other charge. The valence-band top is the perfect cell's highest level, moved by r²SCAN's step from its k-point to the true top, and the gap of 1.7 eV is HSE06's by our DFT code.", "As the Fermi level rises through the gap, the defect's charge goes from +2 to +1, then 0. (+2/+1) is shallow: no deeper state of its electron was found, and a hydrogen-like model with a calculated band mass of 0.12 free-electron masses binds it by roughly 0.069 eV. (+1/0) is shallow: no deeper state of its electron was found, and a hydrogen-like model with a calculated band mass of 0.12 free-electron masses binds it by roughly 0.017 eV. No negative state was found to be stable in the gap.", "Counting from the valence-band top, the study from r²SCAN+rVV10's energies, in the same gap, has (+2/+1) shallow, about 0.069 eV from the conduction-band bottom by a hydrogen-like model; (+1/0) at 1.70 eV.", "At a charge of +2, it has 4 Se at 2.60 to 2.63 Å, 3 Cd at 3.07 to 3.11 Å and 3 Zn at 3.09 Å.", "No run was made at a negative charge, since the search stops where PBEsol shows no level of the defect's own for more electrons, so such a state isn't ruled out.", "The remaining notes are on the crystal's structure and ground state.", "Another structure of this formula, one built by analogy in space group I-42d, lies 23 meV per atom below the crystal."], "on_the_method": {"known_error": "This sort of defect wasn't checked systematically, but donors' levels deeper than 0.1 eV were 0.3 eV from measured ones on average, and anion vacancies' 0.5 eV."}}, "run_times": {"this_property": ["Our DFT code, r²SCAN single point, 2 runs (4 atoms): 5 s (108 k-points) and 7 s (392 k-points) on 4 vCPUs (AMD EPYC).", "Our DFT code, r²SCAN single point with band energies, 2 runs (4 atoms, 108 k-points): 4 s (bands at 3 k-points) and 7 s (bands at 68 k-points) on 4 vCPUs (AMD EPYC).", "Our DFT code, HSE06 single point (4 atoms, 196 k-points): 29 s on 16 vCPUs (Intel Xeon).", "Our DFT code, r²SCAN single point with band energies (4 atoms, 196 k-points, bands at 4 k-points): 8 s on 4 vCPUs (Intel Xeon).", "Our DFT code, r²SCAN DFPT Γ-point phonons, permittivity and Born charges with their ground state (4 atoms, 256 k-points, 864-point k-mesh for the density and further k-points of its own for the field's response): 17 s on 16 vCPUs (AMD EPYC).", "pydefect, finite-size charge corrections, 9 runs: 2 to 3 s each on 4 vCPUs (AMD EPYC), summing to 20 s.", "Its runs, timed or not, include those on the perfect crystal, and the semilocal search for the defect's structures."]}}